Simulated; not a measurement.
{"formula": "La6NiAg", "space_group": "I4/mmm", "property": "magnetic ground state among collinear orders", "method": {"name": "r²SCAN", "program": "dft", "known_error": "On metals of V to Ni other than oxides and halides in our tests, it told rightly whether a magnet has a net moment or is an antiferromagnet in 82 of 96, made strong magnets' net moments 14% too large on average, and gave moments to 13 of 22 that have no magnetic order. Its competing phases and elements may have used any of our builds. Put on one zero, their energies agreed within 0.13 meV per atom in nine of ten, but about one magnetic run in fifty ended in another state."}, "notes": ["The moments are spins alone, and a site's is that within a sphere whose radius is about 0.4 of its atom's shortest bond.", "A label such as La2 counts that element's sites, in the structure's order.", "Plain r²SCAN's moments in the antiferromagnetic metals that we tested were about right where the measured ones are large, but 1 to 2 μB too high where those are about 2 μB or less. Plain r²SCAN also gives moments, small or large, to many metals that have no magnetic order."], "caution": "Some of these results are doubtful; see the notes after them.", "structure": {"cell": {"a": 5.324, "c": 17.857}, "sites": [["La", "4e", 0, 0, 0.2504], ["La", "8g", 0, 0.5, 0.0994], ["Ni", "2a", 0, 0, 0], ["Ag", "2b", 0, 0, 0.5]], "relaxed_in": "r²SCAN", "starting_structure": "a calculated one from the Alexandria database"}, "values": {"magnetic_order": "antiferromagnetic", "kind_of_order_is_decided_in_this_method": true, "net_moment_μB_per_formula_unit": 0.0, "site_moments_μB": {"La2": [0.21, -0.21], "Ni": [0.31, -0.31], "Ag": [0.04, -0.04]}, "list_of_orders": [{"order": "the ground state's order (spins opposed in none of the La2–Ni pairs at 3.18 Å, none of the La2–La2 pairs at 3.55 Å, none of the Ni–Ni pairs at 5.28 Å and all of the La2–La2 pairs at 5.47 Å)", "energy_meV_per_magnetic_atom": -63}, {"order": "spins opposed in all of the Ni–Ni pairs at 5.28 Å (no moment on La and 0.2 μB on Ni)", "energy_meV_per_magnetic_atom": -45}, {"order": "spins opposed in half of the La2–Ni pairs at 3.18 Å, all of the La2–La2 pairs at 3.55 Å, all of the Ni–Ni pairs at 5.28 Å and none of the La2–La2 pairs at 5.47 Å (0.1 μB on La and 0.2 μB on Ni)", "energy_meV_per_magnetic_atom": -40}, {"order": "no moments", "energy_meV_per_magnetic_atom": 0}]}, "ground_state": {"method": "r²SCAN", "program": "dft", "energy_above_hull_meV_per_atom": 60}, "notes_on_the_results": {"notes": ["By their coarse meshes of k-points, the list's energies can be several meV off.", "The crystal's relaxation began in space group C2/m with 8 atoms in the primitive cell, and ended within 0.03 Å of the higher symmetry of space group I4/mmm.", "Spins are parallel out to 5.32 Å, and opposed in all of the La2–La2 pairs at 5.38 Å and in none of the La2–Ni pairs at 6.21 Å. The spins form (001) layers 1.8 to 5.4 Å apart, three up and three down.", "This is the lowest state found from 27 collinear starts. The list's distances and energies, per magnetic atom, are from rougher runs with fewer k-points, on the structure to which parallel spins first relaxed. With the two compared states relaxed and with the full k-points, this state lies 50 meV per magnetic atom below the state without moments. The list leaves out further states, from −34 up. The atoms that count as magnetic here are 2/3 of the La and all of the Ni."]}}